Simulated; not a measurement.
{"formula": "Ca10InNb5O24", "space_group": "P1", "property": "Bader charges", "method": {"name": "r²SCAN, with Bader's analysis of the density", "program": "our DFT code", "known_error": "In our tests on over 100 crystals, our DFT code's and VASP's mean charges of an element differed by 0.01 e in the median, and by about 0.3 e at most, in perchlorates, where our DFT code's match a calculation with all the electrons."}, "notes": ["Sites are numbered by element in the order of the structure's list, and are given only where an element's atoms differ by 0.05 e or more.", "A Bader charge is not an oxidation state: in a salt it's usually smaller, and in an alloy it also counts how the atoms share the space.", "Our own script averages the atoms' charges, and gives any maximum of the density on a bond between two like atoms of a non-metal or metalloid to those atoms.", "The remaining notes are on the crystal's structure and ground state.", "In a wide-gap oxide of Ti, V, Nb, Ta, Mo or W, the gap in r²SCAN is typically 0 to 15% below the measured edge of absorption, by our tests."], "structure": {"cell": {"a": 7.986, "b": 7.989, "c": 9.715, "alpha": 113.33, "beta": 113.07, "gamma": 92.32}, "sites": [["Ca", "1a", 0, 0, 0], ["Ca", "1a", 0.001, 0.5019, 0.9838], ["Ca", "1a", 0.1093, 0.1564, 0.7453], ["Ca", "1a", 0.2041, 0.8047, 0.5066], ["Ca", "1a", 0.2153, 0.325, 0.4969], ["Ca", "1a", 0.3528, 0.9048, 0.2414], ["Ca", "1a", 0.5124, 0.5055, 0.0086], ["Ca", "1a", 0.5274, 0.0245, 0.0111], ["Ca", "1a", 0.6928, 0.2979, 0.4855], ["Ca", "1a", 0.7019, 0.8096, 0.4823], ["In", "1a", 0.8617, 0.4095, 0.2509], ["Nb", "1a", 0.0958, 0.6593, 0.749], ["Nb", "1a", 0.3489, 0.4034, 0.2427], ["Nb", "1a", 0.5994, 0.1683, 0.7416], ["Nb", "1a", 0.5992, 0.6711, 0.7466], ["Nb", "1a", 0.8723, 0.9126, 0.2522], ["O", "1a", 0.0196, 0.8404, 0.6611], ["O", "1a", 0.0429, 0.8143, 0.1582], ["O", "1a", 0.0644, 0.0529, 0.4722], ["O", "1a", 0.1558, 0.4959, 0.3168], ["O", "1a", 0.1642, 0.2626, 0.0203], ["O", "1a", 0.1952, 0.4714, 0.819], ["O", "1a", 0.2498, 0.8627, 0.9675], ["O", "1a", 0.3405, 0.6751, 0.6925], ["O", "1a", 0.3457, 0.2097, 0.3164], ["O", "1a", 0.4087, 0.6218, 0.215], ["O", "1a", 0.4071, 0.1305, 0.8084], ["O", "1a", 0.4603, 0.9693, 0.52], ["O", "1a", 0.5318, 0.3837, 0.701], ["O", "1a", 0.5544, 0.5704, 0.5122], ["O", "1a", 0.5746, 0.3303, 0.2074], ["O", "1a", 0.6591, 0.7441, 0.9825], ["O", "1a", 0.6592, 0.9856, 0.2958], ["O", "1a", 0.6844, 0.9256, 0.7987], ["O", "1a", 0.7618, 0.3401, 0.9886], ["O", "1a", 0.815, 0.1898, 0.698], ["O", "1a", 0.8277, 0.6887, 0.2863], ["O", "1a", 0.8783, 0.6338, 0.7925], ["O", "1a", 0.8803, 0.12, 0.1871], ["O", "1a", 0.9617, 0.4559, 0.5086]], "relaxed_in": "r²SCAN", "starting_structure": "a calculated one from the Materials Project"}, "values": {"mean_charges_e": {"Ca": 1.6, "In": 1.96, "Nb": 2.83, "O": -1.34}, "charges_of_unlike_sites_e": {"O1": -1.35, "O2": -1.35, "O3": -1.31, "O4": -1.34, "O5": -1.31, "O6": -1.35, "O7": -1.33, "O8": -1.3, "O9": -1.35, "O10": -1.35, "O11": -1.35, "O12": -1.32, "O13": -1.33, "O14": -1.33, "O15": -1.36, "O16": -1.33, "O17": -1.37, "O18": -1.3, "O19": -1.35, "O20": -1.35, "O21": -1.34, "O22": -1.32, "O23": -1.35, "O24": -1.35}, "mean_basin_volumes_Å3": {"Ca": 11.6, "In": 11.5, "Nb": 9.0, "O": 14.0}}, "ground_state": {"method": "r²SCAN", "program": "our DFT code", "energy_above_hull_meV_per_atom": 13, "magnetic_order": "none"}, "run_times": {"this_property": ["Our DFT code, r²SCAN single point with Bader charges (40 atoms, 96 k-points): 66 s on 16 vCPUs (AMD EPYC)."]}}